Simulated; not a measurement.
{"formula": "Y2Ru2O7", "space_group": "Fd-3m", "property": "a calculation that gave no result", "of": {"calculation": "a slab", "settings": {"faces": 3, "most_electrons": 3000, "hybrid_electrons": 1200, "states": true, "thickness": 12, "hybrid": true}, "face": "(3 1 1)", "cut": "2 of 2"}, "method": {"name": "a slab, for the crystal as relaxed in r²SCAN", "program": "dft"}, "notes": ["The remaining notes are on the crystal's structure and ground state.", "r²SCAN can choose the wrong magnetic order, or give one to a crystal that really has none."], "caution": "The crystal's structure or ground state is in some doubt; see the notes after the results.", "structure": {"origin_choice": 2, "cell": {"a": 10.149}, "sites": [["Y", "16c", 0, 0, 0], ["Ru", "16d", 0.5, 0.5, 0.5], ["O", "8a", 0.125, 0.125, 0.125], ["O", "48f", 0.4138, 0.125, 0.125]], "relaxed_in": "r²SCAN", "starting_structure": "a calculated one from the Materials Project"}, "ground_state": {"method": "r²SCAN", "program": "dft", "energy_above_hull_meV_per_atom": 0, "magnetic_order": "antiferromagnetic", "kind_of_order_is_decided_in_this_method": false}, "notes_on_the_results": {"notes": ["The slab of (3 1 1) gave no values. A run needed more time or memory than it was given.", "The remaining notes are on the crystal's structure and ground state.", "The magnetic order is undecided, since the states that were compared may fill their orbitals differently.", "In its magnetic order, a distortion shifts atoms by up to 0.02 Å, which is averaged out in the structure that is given.", "Without a U, the gap in r²SCAN of a compound with moments on an open d shell can be several times too narrow.", "The ground state leaves out spin–orbit coupling, which is strong on Ru, and can change or remove the moments, and with them the order and any gap."]}, "run_times": {"this_calculation": ["The learned potential PET-OMat, first guess at the structure, which DFT may not use (44 atoms): 7 s on 4 vCPUs (Intel Xeon).", "The learned potential PET-OMat, screening and relaxations of candidate slabs, 6 runs: from 9 s (at most 96 atoms) to 12 min (at most 200 atoms, 4 faces) on 16 vCPUs (AMD EPYC), summing to 24 min.", "r²SCAN single point, 14 runs (spin-polarised): from 47 s (44 atoms, 60 k-points) to 75 min (132 atoms, 16 k-points, cell with vacuum) on 16 vCPUs, summing to 3.7 h.", "r²SCAN single point, 8 runs (spin-polarised): from 13 min (44 atoms, 440 k-points) to 7.8 h (264 atoms, 20 k-points, cell with vacuum) on 32 vCPUs, summing to 17 h.", "r²SCAN relaxation in a fixed cell, 4 runs (spin-polarised, cell with vacuum): from 70 min (88 atoms, 24 k-points, 5 steps) to 4.6 h (132 atoms, 16 k-points, 5 steps) on 16 vCPUs (AMD EPYC), summing to 8.9 h.", "r²SCAN relaxation in a fixed cell, 5 runs (spin-polarised, cell with vacuum): from 2.4 h (176 atoms, 4 k-points, 20 steps) to 5.7 h (88 atoms, 16 k-points, 10 steps) on 32 vCPUs, summing to 19 h.", "r²SCAN single point with band energies, 2 runs (bands at 14 k-points, spin-polarised, cell with vacuum): 2.2 h (264 atoms, 6 k-points) and 2.6 h (132 atoms, 48 k-points) on 32 vCPUs (AMD EPYC).", "r²SCAN single point with band energies, 4 runs (spin-polarised): from 27 s (44 atoms, 18 k-points, bands at 1 k-point) to 94 min (132 atoms, 16 k-points, bands at 20 k-points, cell with vacuum) on 16 vCPUs, summing to 2.4 h.", "HSE06 single point with band energies (44 atoms, 18 k-points, bands at 1 k-point, spin-polarised): 7.7 min on 32 vCPUs (AMD EPYC).", "HSE06 single point, 3 runs (88 atoms, spin-polarised, cell with vacuum): from 1.9 h (6 k-points) to 2.3 h (9 k-points) on 32 vCPUs (AMD EPYC), summing to 6.4 h.", "r²SCAN relaxation in a fixed cell, with its SCF unconverged, 2 runs (88 atoms, spin-polarised, cell with vacuum): 21 min (12 k-points) and 41 min (16 k-points) on 16 vCPUs (AMD EPYC).", "HSE06 single point, with its SCF unconverged (88 atoms, 9 k-points, spin-polarised, cell with vacuum): 11 min on 32 vCPUs (AMD EPYC).", "r²SCAN single point, with its SCF unconverged, 2 runs (264 atoms, 6 k-points, spin-polarised, cell with vacuum): 7.0 to 11 h each on 32 vCPUs (AMD EPYC).", "r²SCAN single point, out of memory (264 atoms, 6 k-points, spin-polarised, cell with vacuum): 2 s on 32 vCPUs (AMD EPYC).", "Together these used 2338 vCPU-hours."]}}